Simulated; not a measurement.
{"formula": "ScRh3C", "space_group": "Pm-3m", "property": "surface energy and work function", "of": {"face": "(1 1 0)", "terminations": ["ScRhC, with 2 Rh at 1.44 Å beneath it as cut", "2 Rh, with ScRhC at 1.44 Å beneath it as cut"]}, "method": {"name": "r²SCAN on a slab", "program": "dft", "known_error": "In our r²SCAN tests, work functions were 0.2 eV too low on average and up to 0.7 (37 faces of 16 crystals), and five elements' mean surface energies within 21% of measurement; compounds' are untested."}, "notes": ["The surface stress is rough: in our test on one face of a metal, it went from 0.8 to 1.9 N/m with the mesh and the thickness.", "The cut breaks 25.6 Rh–Rh (2.88 Å), 25.6 Sc–Rh (2.88 Å) and 8.5 Rh–C (2.03 Å) bonds per nm², for the two new faces together.", "The slab's two sides differ, so its energy and stress are their means, and any pair of numbers is in the order of the terminations.", "The slab is bare and stoichiometric. A learned potential (PET-OMat) chose its cut and starting positions, from which r²SCAN relaxed it, with its middle held. A reconstruction may have been missed, and no other thickness was tried."], "values": {"mean_surface_energy_J_per_m2": 2.3, "work_function_eV": [4.07, 4.01], "mean_tensile_surface_stress_averaged_over_directions_N_per_m": 2.9, "outer_atoms_move_out_from_slab_middle_A": [{"Sc": -0.2, "Rh": -0.11, "C": 0.14}, {"Rh": -0.17}]}, "structure": {"cell": {"a": 4.069}, "sites": [["Sc", "1a", 0, 0, 0], ["Rh", "3c", 0, 0.5, 0.5], ["C", "1b", 0.5, 0.5, 0.5]], "relaxed_in": "r²SCAN", "starting_structure": "a calculated one from the Materials Project", "slab": {"atoms": 25, "thickness_A": 14.4, "surface_cell": {"a": 4.07, "b": 5.75, "gamma": 90.0}}}, "ground_state": {"method": "r²SCAN", "program": "dft", "energy_above_hull_meV_per_atom": 75, "magnetic_order": "none"}, "notes_on_the_results": {"notes": ["Another cut of this face gives 2.12 J/m²."]}, "run_times": {"this_property": ["The learned potential PET-OMat, first guess at the structure, which DFT may not use (5 atoms): 6 s on 4 vCPUs (Intel Xeon).", "The learned potential PET-OMat, screening and relaxations of candidate slabs, 3 runs (at most 112 atoms): from 40 s (1 face) to 2.4 min (7 faces) on 16 vCPUs (AMD EPYC), summing to 4.0 min.", "r²SCAN relaxation in a fixed cell, 5 runs (cell with vacuum): from 22 s (20 atoms, 81 k-points, 6 steps) to 93 s (60 atoms, 28 k-points, 6 steps) on 16 vCPUs (AMD EPYC), summing to 4.1 min.", "r²SCAN single point, 7 runs: from 17 s (20 atoms, 196 k-points, cell with vacuum) to 93 s (60 atoms, 60 k-points, cell with vacuum) on 16 vCPUs (AMD EPYC), summing to 4.9 min.", "r²SCAN single point, 3 runs (5 atoms): from 13 s (3,136 k-points) to 31 s (3,220 k-points) on 4 vCPUs (AMD EPYC), summing to 72 s.", "Together these used 3.6 vCPU-hours.", "These runs were for 5 cuts of its faces together."]}}